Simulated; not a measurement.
{"formula": "BiSe2", "space_group": "C2/m", "property": "Seebeck coefficient against doping and temperature", "of": {"carriers": "holes"}, "method": {"name": "Boltzmann equation at a constant relaxation time, on r²SCAN's bands with spin–orbit coupling and without rVV10", "program": "The DFT code and BoltzTraP2 26.3.1", "known_error": "In our tests on 18 doped crystals with gaps under 1 eV in r²SCAN, it missed 76 measured coefficients by 24 μV/K in the median, and nine in ten by under 100."}, "notes": ["BoltzTraP2 interpolated the bands from 650 k-points that symmetry leaves distinct, and misses further points near the edges by about 1 meV.", "The undoped values hang on the gap, and the coefficient above all on the assumption that electrons and holes have the same relaxation time. At 300 K they hold only for a perfect crystal, since a real one's defects can outnumber so few carriers.", "Each mass is that of one parabolic band with as many holes and the same conductivity or Seebeck coefficient. Those are of the holes alone, and count the undoped crystal's own among them.", "The values without an axis are for grains of all orientations side by side. In so low a symmetry the axes are the conductivity's principal ones, which are found anew at each doping and temperature.", "While one sign of carrier conducts, the coefficient depends on how the relaxation time changes with energy, and not on its length. The second set of values has scattering in proportion to the density of states, which in doped crystals missed measurements by more, nearly always falling short, and sometimes had the wrong sign.", "The highest power factor is sought among the dopings of 10¹⁷ to 10²¹ per cm³ that give the coefficient the carriers' own sign, and leave the Fermi level within 0.5 eV of the gap.", "Doping only moves the Fermi level in the static crystal's bands, which is crude at 10²¹ per cm³. Phonon drag and polarons are left out, and whether the crystal can be so doped or so heated isn't calculated.", "The remaining notes are on the crystal's structure and ground state.", "The ground state's two gaps alone don't show whether spin–orbit coupling has inverted the bands.", "Without spin–orbit coupling, the gap in r²SCAN+rVV10 of a compound of Pb, Bi or Po can be far wider than the real one, as it is in PbTe and Bi₂Te₃.", "With spin–orbit coupling a gap in r²SCAN+rVV10 is usually too narrow, unless the bands are inverted, so it needn't be nearer the real one than the gap without."], "caution": "Some of these results are doubtful; see the notes after them.", "structure": {"cell": {"a": 11.213, "b": 4.103, "c": 8.035, "beta": 107.4}, "sites": [["Bi", "4i", 0.1013, 0, 0.3275], ["Se", "4i", 0.351, 0, 0.3911], ["Se", "4i", 0.3903, 0, 0.9299]], "relaxed_in": "r²SCAN+rVV10", "starting_structure": "a calculated one from the Alexandria database"}, "values": {"net_doping_per_cm3": [1e+18, 1e+19, 1e+20, 1e+21], "seebeck_coefficient_microvolt_per_K": {"300 K": [518, 336, 181, 50], "600 K": [19, 373, 260, 99], "900 K": [-28, 79, 290, 138]}, "seebeck_coefficient_with_scattering_by_density_of_states_microvolt_per_K": {"300 K": [338, 166, 75, 5], "600 K": [-260, -4, 149, 40], "900 K": [-180, -181, 59, 69]}, "seebeck_coefficient_by_axis_microvolt_per_K": {"best conducting": {"300 K": [504, 323, 177, 46], "600 K": [53, 376, 255, 91], "900 K": [30, 131, 287, 128]}, "second": {"300 K": [548, 361, 187, 59], "600 K": [-70, 403, 270, 113], "900 K": [-131, 22, 311, 152]}, "third": {"300 K": [514, 334, 179, 41], "600 K": [112, 281, 253, 90], "900 K": [41, 52, 236, 131]}}, "conductivity_over_relaxation_time_1e18_per_ohm_m_s": {"300 K": [0.062, 0.6, 5.6, 42], "600 K": [0.31, 0.57, 4.9, 38], "900 K": [1.5, 1.5, 4.3, 34]}, "conductivity_over_relaxation_time_by_axis_1e18_per_ohm_m_s": {"best conducting": {"300 K": [0.11, 1.0, 9.2, 67], "600 K": [0.47, 0.92, 7.9, 60], "900 K": [2.1, 2.1, 6.7, 52]}, "second": {"300 K": [0.055, 0.55, 5.8, 45], "600 K": [0.32, 0.57, 5.1, 43], "900 K": [1.7, 1.5, 4.7, 40]}, "third": {"300 K": [0.022, 0.21, 1.9, 14], "600 K": [0.13, 0.21, 1.6, 12], "900 K": [0.75, 0.76, 1.5, 11]}}, "undoped_seebeck_coefficient_microvolt_per_K": {"300 K": -178, "600 K": -67, "900 K": -40}, "undoped_seebeck_coefficient_with_scattering_by_density_of_states_microvolt_per_K": {"300 K": -438, "600 K": -262, "900 K": -178}, "undoped_seebeck_coefficient_by_axis_microvolt_per_K": {"best conducting": {"300 K": -152, "600 K": -33, "900 K": 19}, "second": {"300 K": -312, "600 K": -164, "900 K": -143}, "third": {"300 K": 146, "600 K": 66, "900 K": 35}}, "undoped_conductivity_over_relaxation_time_1e18_per_ohm_m_s": {"300 K": 0.006, "600 K": 0.33, "900 K": 1.5}, "undoped_conductivity_over_relaxation_time_by_axis_1e18_per_ohm_m_s": {"best conducting": {"300 K": 0.01, "600 K": 0.49, "900 K": 2.1}, "second": {"300 K": 0.0062, "600 K": 0.35, "900 K": 1.7}, "third": {"300 K": 0.0018, "600 K": 0.13, "900 K": 0.75}}, "undoped_carriers_of_each_sign_per_cm3": {"300 K": 3e+16, "600 K": 2e+18, "900 K": 1.2e+19}, "fermi_level_below_the_valence_band_top_eV": {"300 K": [-0.07, 0.0, 0.07, 0.22], "600 K": [-0.18, -0.11, 0.02, 0.2], "900 K": [-0.22, -0.19, -0.05, 0.17]}, "conductivity_mass_in_electron_masses": {"300 K": [0.46, 0.47, 0.5, 0.67], "600 K": [0.56, 0.56, 0.58, 0.74], "900 K": [0.67, 0.67, 0.68, 0.82]}, "seebeck_mass_in_electron_masses": {"300 K": [1.2, 1.4, 1.8, 1.7], "600 K": [1.7, 1.7, 1.7, 1.8], "900 K": [1.8, 1.8, 1.8, 1.8]}, "highest_power_factor_over_relaxation_time_1e10_W_per_m_K2_s": {"300 K": 20, "600 K": 43, "900 K": 66}, "doping_at_that_power_factor_per_cm3": {"300 K": 2e+20, "600 K": 4e+20, "900 K": 7e+20}, "seebeck_coefficient_at_that_power_factor_microvolt_per_K": {"300 K": 144, "600 K": 156, "900 K": 161}, "gap_of_these_bands_eV": 0.29}, "ground_state": {"method": "r²SCAN+rVV10", "program": "dft", "energy_above_hull_meV_per_atom": 37, "magnetic_order": "none"}, "notes_on_the_results": {"notes": ["The undoped crystal's own electrons and holes change the coefficient by 10 μV/K or more up to 10¹⁹ per cm³ at 600 K and up to 10²⁰ at 900 K, and the second set's often at heavier doping and lower temperature too. Those values, of which some even have their sign reversed, hang on the gap, and on giving electrons and holes the same relaxation time. r²SCAN usually makes a gap too narrow. HSE06 gives these bands a gap of 0.45 eV.", "The bands have a gap of 0.29 eV, against a gap of 0.80 eV without spin–orbit coupling.", "Within 0.3 eV of their top, the valence bands have maxima at the zone-boundary point k = (1, 0, −0.5) (one valley). Here k is in the reciprocal axes of the conventional cell. Valleys with a barrier of under 15 meV between them count as one.", "The remaining notes are on the crystal's structure and ground state.", "The crystal's relaxation moved far from the starting structure.", "The crystal's relaxation began in space group P-1 with 6 atoms in the primitive cell, and ended within 0.03 Å of the higher symmetry of space group C2/m.", "Another structure of this formula, one from the Materials Project in space group C2/m too but with its atoms arranged differently, lies 22 meV per atom below the crystal."]}, "run_times": {"this_property": ["r²SCAN single point, 2 runs (6 atoms): 9 s (64 k-points) and 16 s (216 k-points) on 4 vCPUs (AMD EPYC).", "r²SCAN single point with band energies (6 atoms, 160 k-points, bands at 371 k-points): 13 s on 16 vCPUs (AMD EPYC).", "r²SCAN single point with band energies, 4 runs (6 atoms, 160 k-points): from 15 s (bands at 45 k-points) to 19 s (bands at 15 k-points) on 4 vCPUs (AMD EPYC), summing to 71 s.", "r²SCAN+SOC single point with band energies, 3 runs (6 atoms, 120 k-points): from 36 s (bands at 273 k-points) to 55 s (bands at 110 k-points) on 16 vCPUs, summing to 2.4 min.", "BoltzTraP2, band interpolation and Boltzmann transport (6 atoms, 5 bands, 650 irreducible k-points): 10 s on 4 vCPUs (Intel Xeon).", "BoltzTraP2, band interpolation and search for valleys (6 atoms, 5 bands, 650 irreducible k-points): 7 s on 4 vCPUs (Intel Xeon).", "Together these used 49 vCPU-minutes."]}}